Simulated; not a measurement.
{"formula": "SrNiAlSi2", "space_group": "I-4m2", "property": "plasma frequency and Fermi velocity", "method": {"name": "r²SCAN", "program": "The DFT code and BoltzTraP2 26.3.1", "known_error": "In our tests on 28 metals, its plasma frequencies missed the measured ones by 13% in the median and were mostly too high, most of all in the magnets Fe and FeSn, at 1.7 and 2.6 times the measured."}, "notes": ["BoltzTraP2 interpolated the bands from 210 irreducible k-points. The sums over the Fermi surface are at 300 K, without spin–orbit coupling. The plasma frequency is Drude's, unscreened. All electrons are taken to have one mean free path λ, which isn't calculated. Correlations that make electrons heavier are left out."], "values": {"plasma_frequency_eV": 4.12, "rms_fermi_velocity_1e5_m_per_s": 6.33, "resistivity_times_mean_free_path_1e-16_ohm_m2": 19.3, "lowest_plasma_frequency_eV": 3.17, "highest_plasma_frequency_eV": 4.52, "resistivity_times_mean_free_path_along_best_axis_1e-16_ohm_m2": 16.6, "resistivity_times_mean_free_path_along_worst_axis_1e-16_ohm_m2": 28.2}, "structure": {"cell": {"a": 4.104, "c": 10.445}, "sites": [["Sr", "2a", 0, 0, 0], ["Ni", "2c", 0, 0.5, 0.25], ["Al", "2d", 0, 0.5, 0.75], ["Si", "4e", 0, 0, 0.3799]], "relaxed_in": "r²SCAN", "starting_structure": "a calculated one from the Alexandria database"}, "ground_state": {"method": "r²SCAN", "program": "dft", "energy_above_hull_meV_per_atom": 64, "magnetic_order": "none"}, "notes_on_the_results": {"notes": ["The plasma frequency is 4.52 eV in the ab plane and 3.17 along c, with a root mean square of 4.12. On their own k-mesh, these sums have 0.28 states per eV and atom at the Fermi level.", "The resistivity times λ is 16.6 × 10⁻¹⁶ Ω m² in the ab plane and 28.2 along c, with a harmonic mean of 19.3."]}, "run_times": {"this_property": ["r²SCAN single point with band energies, 3 runs (5 atoms, 512 k-points): from 11 s (bands at 89 k-points) to 36 s (bands at 320 k-points) on 4 vCPUs, summing to 68 s.", "BoltzTraP2, band interpolation and Boltzmann transport, 2 runs (5 atoms, 2 bands): 4 s (210 irreducible k-points) and 5 s (89 irreducible k-points) on 4 vCPUs (AMD EPYC).", "Together these used 5.1 vCPU-minutes."]}}